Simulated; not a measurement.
{"formula": "Fe2Ni3Ir", "space_group": "P2_1/m", "property": "magnetocrystalline anisotropy and orbital moments", "method": {"name": "r²SCAN with spin–orbit coupling, in the projected form, by second variation, summed by tetrahedra, without the spins' canting", "program": "dft", "known_error": "On 20 ferromagnetic metals in our tests, given their measured structures and orders, it had the measured easy direction for 16 and the anisotropy constant within a factor of two for 10, but another order can reverse its sign. r²SCAN has no unique form for spins that can tilt. On 60 random magnets with small cells, in the DFT code but with smearing, older PAW data and coarser k-meshes, the spin–orbit part in its multicollinear form, which we trust less, differed from the projected form's by a median of 21%, and had the other sign for 6."}, "notes": ["The anisotropy field is 2K/M, the magnetic hardness is √(K/μ₀M²), and the bound on the energy product is for a coercivity as large as that field.", "With so heavy an element, second variation can be a third off a self-consistent result.", "The anisotropy is for 0 K, and includes the dipolar energy. We haven't tested the orbital moments against measurements.", "An element's sites are numbered as they come in the structure.", "The remaining notes are on the crystal's structure and ground state.", "r²SCAN puts the magnetic metals Cr, Fe and Co too low in energy beside many of their compounds, so one that has been made can seem unstable, most of all where that element is among its competing phases.", "The magnetic orders were compared without spin–orbit coupling, which is strong on Ir, and can change which is lowest.", "r²SCAN can give a metal moments that are too large, or that the real one lacks, and can choose the wrong order."], "structure": {"cell": {"a": 5.121, "b": 3.645, "c": 7.586, "beta": 91.53}, "sites": [["Fe", "2e", 0.13, 0.25, 0.0875], ["Fe", "2e", 0.6504, 0.25, 0.4118], ["Ni", "2e", 0.114, 0.25, 0.7542], ["Ni", "2e", 0.123, 0.25, 0.4196], ["Ni", "2e", 0.6356, 0.25, 0.0815], ["Ir", "2e", 0.6126, 0.25, 0.7456]], "relaxed_in": "r²SCAN", "starting_structure": "a calculated one from the Alexandria database"}, "values": {"anisotropy_constant_MJ_per_m3": 2.66, "anisotropy_energy_meV_per_magnetic_atom": 0.24, "easy_axis": "[1 0 0.57]", "hard_axis": "[1 0 −0.80]", "direction_is_clear_of_the_k_point_error": true, "anisotropy_field_T": 4.4, "magnetic_hardness_parameter": 1.21, "bound_on_the_energy_product_kJ_per_m3": 452, "spin_magnetisation_T": 1.51, "orbital_moments_μB": {"spins along [1 0 0.57]": {"Fe1": 0.065, "Fe2": 0.08, "Ni1": 0.05, "Ni2": 0.035, "Ni3": 0.037, "Ir": 0.108}, "spins along b": {"Fe1": 0.06, "Fe2": 0.083, "Ni1": 0.042, "Ni2": 0.039, "Ni3": 0.045, "Ir": 0.094}}}, "ground_state": {"method": "r²SCAN", "program": "dft", "energy_above_hull_meV_per_atom": 42, "magnetic_order": "ferromagnetic"}, "notes_on_the_results": {"notes": ["Spin–orbit coupling is added to the collinear state by second variation. In r²SCAN the spin moments within atomic spheres are Fe1 3.15, Fe2 3.15, Ni1 0.87, Ni2 0.81, Ni3 0.85, Ir 0.73 μB. The magnetic atoms are taken to be those of Fe1, Fe2, Ni1, Ni2 and Ni3.", "The easiest direction is [1 0 0.57]. Spins along b cost 0.235 meV per magnetic atom more, and along [1 0 −0.80], the hardest, 0.318. The barrier between the first two is K = 2.66 MJ/m³, to within about 0.09 from the k-points and how they are summed.", "In meV per magnetic atom, the energy along b less that along [1 0 0.57] is made of +0.254 from spin–orbit coupling in second variation with smearing, −0.015 from removing the smearing and −0.004 from the dipolar fields between the atoms (without a sample's shape). Half the change in each element's spin–orbit energy is Fe −0.016, Ni −0.046, Ir +0.281. That splits what two elements cause together equally between them, and would add up to the first part if second order were exact.", "Orbital moments are means over a site's atoms, projected on orthogonalised (Löwdin) atomic orbitals, in second variation, and positive where parallel to the atom's spin.", "The dipolar part is summed over the spin density of the run without spin–orbit coupling. It leaves out each atom's field on itself, taking an atom to be all the points that lie nearest to it.", "In its projected form, r²SCAN sees the spin density only along the direction that is being tested, so a tilt of the spins away from that direction has no exchange field. Symmetry lets the spins cant when they lie along some of these directions. The projected form leaves out the energy of that canting, which can exceed the whole anisotropy, and reverse its sign.", "The finest k-mesh has 7,776 points. The directions' energies are summed on it by tetrahedra, which have no smearing but converge more slowly with the k-mesh. The density, the spin and orbital moments and the elements' shares have a Gaussian smearing of 0.1 eV. The PAW data and the cutoff, of 627 eV, are the defaults of the DFT code."]}, "run_times": {"this_property": ["r²SCAN single point (12 atoms, 288 k-points, spin-polarised): 40 s on 8 vCPUs (Intel Xeon).", "NumPy and SciPy, dipolar sum over the spin density: 5 s on 8 vCPUs (Intel Xeon).", "r²SCAN single point with force-theorem magnetic anisotropy, continued from the converged state, 2 runs (12 atoms, 288 k-points, spin-polarised): 7.4 min (2,304-point k-mesh for the non-self-consistent bands) and 22 min (7,776-point k-mesh for the non-self-consistent bands) on 8 vCPUs (Intel Xeon).", "Together these used 4.0 vCPU-hours."]}}